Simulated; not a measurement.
{"material": "amorphous La₀.₉Zr₀.₁O₁.₅₅ on 4H-SiC", "family": "amorphous insulators on GaN and silicon carbide", "design": {"channel": "4H-SiC", "host": "La", "guest": "Zr", "share": 0.1, "nitrogen": 0}, "what": "one cell of amorphous La₀.₉Zr₀.₁O₁.₅₅", "formula": "La32Zr4O56", "method": "Quenched from the melt with the learned potential PET-MAD, which also gave the vibrations, and relaxed with its cell in r²SCAN (our DFT code). The gap with vibrations is from one snapshot, so its difference from the gap at rest is noisy. A gap is at Γ. It passes over one filled level for every 20 anions, and up to as many empty ones that are spread over fewer than ten atoms. The optical permittivity is from r²SCAN in VASP.", "check_against_measurements": {"summary": "Barriers for holes were compared with 18 photoemission values from three groups, mostly of simple oxides on GaN. A change of insulator within one group's values was 0.63 eV off, against 1.03 eV for predicting no change, but among the metal oxides alone it was hardly better than predicting no change. Barriers for electrons failed the same check (1.6 eV off, no better than no change), and oxynitrides, the interface's own dipole and the other properties are unchecked.", "properties": {"barrier for holes": {"bar": "missed, with an error in a change of 0.63 eV, where 0.5 was allowed and predicting no change gives 1.03", "least_change_taken_as_resolved": "0.65 eV"}}, "failed": {"barrier for electrons": "an error in a change of 1.63 eV, against a bar of 0.50 and 1.60 for predicting no change"}}, "known_limit": "Against 12 measured cases on GaN and SiC, ten of this method's conduction edges were within about 0.8 eV, as often high as low. MgO's was about 3 eV too low, and that of an oxide of Al and Ti 1.5 eV too high. So a change in the barrier for electrons between insulators was no better than predicting none.", "caveats": ["By our own rule, a cell is partly crystallised if its cations' strongest Bragg peak is over half a perfect crystal's. Glassy ones have 0.15 to 0.4 of it, and some lie between.", "The hybrid's gaps of these glasses can miss those of real films by about 2 eV either way. Silica's is 9.9 eV against a measured 8.9 (Afanas'ev and Stesmans, 2000), and MgO's barriers on GaN are 2.3 eV for holes and 0.1 for electrons, against a measured 1.2 and 2.8 (Supardan and colleagues, 2019)."], "quench_ps": 13.8, "partly_crystallised": false, "density_g_cm3": 6.049, "optical_permittivity_zz": 4.198, "gap_ev": {"r2scan": 4.115, "hse06": 5.117, "dielectric_dependent_pbe0": 5.762, "dielectric_dependent_pbe0_with_vibrations": 5.04}, "cations": {"La": {"anions_around": 6.75, "median_bond_angstrom": 2.489}, "Zr": {"anions_around": 6.0, "median_bond_angstrom": 2.099}}, "largest_force_left_ev_angstrom": 0.031, "structure_from_learned_potential": {"lattice_angstrom": [[11.735, 0.0, 0.0], [0.0, 11.735, 0.0], [0.0, 0.0, 11.735]], "sites_fractional": [["La", 0.7663, 0.0767, 0.0088], ["La", 0.7058, 0.3976, 0.9234], ["O", 0.0123, 0.6203, 0.481], ["O", 0.3997, 0.25, 0.3027], ["La", 0.3087, 0.8767, 0.6832], ["O", 0.0796, 0.4181, 0.1342], ["La", 0.2961, 0.6892, 0.3297], ["O", 0.9468, 0.883, 0.06], ["La", 0.9904, 0.3792, 0.7448], ["La", 0.0257, 0.0586, 0.2079], ["O", 0.4902, 0.7779, 0.0513], ["O", 0.6398, 0.1271, 0.6046], ["La", 0.9245, 0.6468, 0.8894], ["Zr", 0.0402, 0.9178, 0.9088], ["O", 0.8474, 0.3669, 0.6024], ["O", 0.3717, 0.6016, 0.5225], ["O", 0.252, 0.6976, 0.1145], ["La", 0.2405, 0.5778, 0.9117], ["O", 0.5789, 0.7531, 0.6852], ["O", 0.9309, 0.8608, 0.7931], ["Zr", 0.0961, 0.7726, 0.1179], ["O", 0.4465, 0.9185, 0.8381], ["O", 0.6516, 0.1145, 0.1775], ["O", 0.3237, 0.4358, 0.7611], ["O", 0.3128, 0.688, 0.7694], ["O", 0.8853, 0.1825, 0.1363], ["O", 0.0226, 0.1843, 0.6444], ["O", 0.099, 0.7628, 0.2937], ["Zr", 0.4306, 0.3578, 0.8774], ["O", 0.5666, 0.2392, 0.931], ["La", 0.4966, 0.2191, 0.124], ["La", 0.9903, 0.2968, 0.0093], ["La", 0.8784, 0.0907, 0.7323], ["La", 0.5439, 0.9234, 0.2016], ["La", 0.5752, 0.7227, 0.4282], ["La", 0.5509, 0.5923, 0.1143], ["O", 0.6443, 0.3934, 0.119], ["O", 0.1273, 0.2803, 0.8563], ["O", 0.1254, 0.3945, 0.5873], ["La", 0.7684, 0.8125, 0.6682], ["O", 0.6943, 0.904, 0.0641], ["La", 0.1812, 0.5872, 0.6053], ["La", 0.8105, 0.7751, 0.1601], ["O", 0.1975, 0.9581, 0.8362], ["O", 0.6233, 0.9641, 0.3963], ["O", 0.7798, 0.7469, 0.4805], ["O", 0.6141, 0.2944, 0.4039], ["O", 0.0866, 0.5553, 0.7858], ["O", 0.8964, 0.4563, 0.9153], ["La", 0.0327, 0.538, 0.2775], ["La", 0.9951, 0.2724, 0.47], ["O", 0.2212, 0.4871, 0.3363], ["O", 0.6105, 0.5247, 0.5225], ["O", 0.8149, 0.2403, 0.8591], ["O", 0.4484, 0.5214, 0.9474], ["O", 0.1095, 0.1816, 0.3385], ["O", 0.8424, 0.1601, 0.3932], ["O", 0.7225, 0.659, 0.9914], ["O", 0.8371, 0.6321, 0.7064], ["La", 0.8259, 0.5516, 0.5191], ["O", 0.7032, 0.9825, 0.8266], ["O", 0.642, 0.7364, 0.2462], ["La", 0.6531, 0.3239, 0.5988], ["La", 0.6131, 0.8109, 0.9022], ["Zr", 0.786, 0.005, 0.4202], ["O", 0.8897, 0.9222, 0.3144], ["O", 0.3675, 0.205, 0.8096], ["O", 0.343, 0.309, 0.0251], ["O", 0.1057, 0.7461, 0.94], ["O", 0.1787, 0.7915, 0.5537], ["La", 0.2582, 0.2607, 0.6571], ["O", 0.9679, 0.6533, 0.1198], ["La", 0.5304, 0.0858, 0.7711], ["O", 0.4258, 0.8304, 0.344], ["La", 0.754, 0.2932, 0.2657], ["O", 0.889, 0.4228, 0.3548], ["O", 0.1559, 0.938, 0.0792], ["O", 0.574, 0.4109, 0.7698], ["O", 0.131, 0.1842, 0.0998], ["La", 0.2229, 0.3101, 0.2247], ["La", 0.2349, 0.1391, 0.9459], ["La", 0.3284, 0.8702, 0.9935], ["La", 0.0072, 0.8137, 0.4656], ["O", 0.4669, 0.584, 0.2912], ["La", 0.445, 0.4272, 0.4101], ["O", 0.9753, 0.0754, 0.9144], ["O", 0.3897, 0.0464, 0.6134], ["O", 0.4292, 0.2938, 0.5612], ["O", 0.4089, 0.034, 0.0797], ["La", 0.4888, 0.1216, 0.4589], ["O", 0.8669, 0.9608, 0.5631], ["La", 0.4804, 0.5805, 0.6924]]}, "structure_after_r2scan": {"lattice_angstrom": [[12.154, 0.025, 0.081], [0.025, 10.789, -0.242], [0.081, -0.242, 11.951]], "sites_fractional": [["La", 0.7381, 0.1065, 0.0107], ["La", 0.7195, 0.4272, 0.9135], ["O", 0.9945, 0.6454, 0.4869], ["O", 0.3741, 0.2269, 0.3196], ["La", 0.3348, 0.8398, 0.6565], ["O", 0.9906, 0.332, 0.3282], ["La", 0.2877, 0.7098, 0.3179], ["O", 0.9596, 0.8414, 0.0517], ["La", 0.9962, 0.3729, 0.7412], ["La", 0.0092, 0.0421, 0.1811], ["O", 0.4966, 0.776, 0.0464], ["O", 0.6288, 0.0785, 0.5925], ["La", 0.9223, 0.6795, 0.868], ["Zr", 0.0804, 0.9234, 0.9142], ["O", 0.8533, 0.3751, 0.5967], ["O", 0.3663, 0.5951, 0.5423], ["O", 0.2635, 0.6849, 0.1051], ["La", 0.2261, 0.5445, 0.8846], ["O", 0.5262, 0.7874, 0.6089], ["O", 0.9691, 0.8785, 0.795], ["Zr", 0.1031, 0.7377, 0.1042], ["O", 0.4842, 0.8992, 0.8316], ["O", 0.6313, 0.1303, 0.1725], ["O", 0.3527, 0.4342, 0.763], ["O", 0.3347, 0.6979, 0.7997], ["O", 0.8732, 0.1957, 0.1319], ["O", 0.0406, 0.1722, 0.675], ["O", 0.0907, 0.767, 0.2756], ["Zr", 0.4643, 0.3617, 0.8744], ["O", 0.579, 0.2329, 0.938], ["La", 0.4834, 0.2442, 0.1423], ["La", 0.9889, 0.3217, 0.0243], ["La", 0.9002, 0.0701, 0.7597], ["La", 0.5453, 0.9286, 0.1854], ["La", 0.5653, 0.7262, 0.411], ["La", 0.5223, 0.577, 0.1132], ["O", 0.6543, 0.4082, 0.109], ["O", 0.1372, 0.337, 0.8929], ["O", 0.1613, 0.3377, 0.5356], ["La", 0.6976, 0.8679, 0.6518], ["O", 0.7062, 0.8996, 0.0652], ["La", 0.1733, 0.5633, 0.5572], ["La", 0.8088, 0.744, 0.1622], ["O", 0.2244, 0.9723, 0.8451], ["O", 0.6183, 0.9598, 0.3715], ["O", 0.7508, 0.792, 0.4782], ["O", 0.5963, 0.3063, 0.3768], ["O", 0.0917, 0.554, 0.7393], ["O", 0.9117, 0.4721, 0.8931], ["La", 0.0068, 0.5403, 0.3055], ["La", 0.971, 0.211, 0.4883], ["O", 0.2003, 0.5043, 0.3539], ["O", 0.6107, 0.5244, 0.5295], ["O", 0.843, 0.2403, 0.88], ["O", 0.541, 0.5411, 0.905], ["O", 0.0802, 0.0744, 0.3683], ["O", 0.7938, 0.1736, 0.4121], ["O", 0.7605, 0.6468, 0.9905], ["O", 0.7612, 0.6879, 0.7352], ["La", 0.8101, 0.583, 0.5305], ["O", 0.7141, 0.9877, 0.8282], ["O", 0.6318, 0.7258, 0.2255], ["La", 0.6617, 0.2963, 0.5665], ["La", 0.6367, 0.7864, 0.9115], ["Zr", 0.7733, 0.9885, 0.4156], ["O", 0.876, 0.9223, 0.2976], ["O", 0.3741, 0.2024, 0.8326], ["O", 0.3869, 0.3873, 0.024], ["O", 0.1187, 0.7297, 0.9264], ["O", 0.1995, 0.7886, 0.5114], ["La", 0.2761, 0.2358, 0.6648], ["O", 0.0099, 0.5808, 0.1106], ["La", 0.5304, 0.0854, 0.7755], ["O", 0.4178, 0.8623, 0.3483], ["La", 0.7555, 0.3231, 0.2679], ["O", 0.8157, 0.5325, 0.3347], ["O", 0.1622, 0.9305, 0.0729], ["O", 0.5951, 0.3664, 0.748], ["O", 0.1327, 0.2249, 0.1366], ["La", 0.1861, 0.2763, 0.3215], ["La", 0.2419, 0.1612, 0.9783], ["La", 0.3403, 0.848, 0.9668], ["La", 0.0348, 0.863, 0.4536], ["O", 0.4475, 0.5804, 0.2937], ["La", 0.4368, 0.4203, 0.4218], ["O", 0.0238, 0.0942, 0.9506], ["O", 0.3686, 0.0433, 0.6157], ["O", 0.4412, 0.2765, 0.5635], ["O", 0.4003, 0.061, 0.0686], ["La", 0.4679, 0.0817, 0.4524], ["O", 0.8799, 0.9959, 0.5535], ["La", 0.4949, 0.5745, 0.6899]]}, "run_times": ["r²SCAN and HSE06 on the channel's crystal in our DFT code (8 atoms): 8 s on 16 vCPUs (Intel Xeon).", "melt, quench and vibrations of the glass with PET-MAD, 6 runs (92 atoms): 1,346 to 2,226 s each on 4 vCPUs (AMD EPYC).", "r²SCAN relaxation of the glass in our DFT code, 6 runs (92 atoms): 296 to 988 s each on 16 vCPUs (AMD EPYC, Intel Xeon).", "levels of the glass in our DFT code, once with HSE06 and twice with dielectric-dependent PBE0, 6 runs (92 atoms): 270 to 587 s each on 16 vCPUs (AMD EPYC, Intel Xeon).", "melt and quench of the insulator on the channel with PET-MAD, 10 runs (264 atoms): 1,138 to 2,673 s each on 16 vCPUs (AMD EPYC).", "r²SCAN relaxation of the stack in our DFT code, 10 runs (360 atoms): 321 to 1,353 s each on 16 vCPUs (Intel Xeon)."]}